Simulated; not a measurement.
{"formula": "HgGa4As4Se", "space_group": "R3m", "property": "point defect", "of": {"defect": "Li on Hg's site"}, "method": {"name": "HSE06 supercell at one k-point, with the atoms held where r²SCAN+rVV10 left them after a search in PBEsol, and corrected for its size", "program": "VASP 6.6.1, with our DFT code for the band gap and the permittivities, and pydefect 0.10.1 for the correction"}, "notes": ["Charges from +1 to −1 were calculated, in a supercell of 70 atoms whose images lie 10.7 Å apart. There, at one mean-value k-point, away from Γ, VASP relaxed nine defect structures with PBEsol, and then, with r²SCAN+rVV10, the best at each charge that the defect held. A relaxation stops, often at its first step in the second functional, once it is predicted to gain under 4 meV more in the first or 8 meV in the second, and that gain is counted. One that runs out of steps may have up to 50 meV left. The size correction (after Kumagai and Oba) uses a static permittivity of 14.7 to 15.8 by axis.", "Only the nearest neighbours are listed, so longer bonds may be left out.", "A shallow level's depth isn't the hybrid's own, since the model takes its mass and permittivity from the study in r²SCAN.", "The remaining notes are on the crystal's structure and ground state.", "Without spin–orbit coupling, a narrow gap in r²SCAN+rVV10 of a compound of Sb, Te, Hg or Tl can be too wide as well as too narrow.", "With spin–orbit coupling a gap in r²SCAN+rVV10 is usually too narrow, so it needn't be nearer the real one than the gap without."], "caution": "Some of these results are doubtful; see the notes after them.", "structure": {"cell": {"a": 4.026, "c": 50.365}, "sites": [["Hg", "3a", 0, 0, 0], ["Ga", "3a", 0, 0, 0.1949], ["Ga", "3a", 0, 0, 0.3992], ["Ga", "3a", 0, 0, 0.5925], ["Ga", "3a", 0, 0, 0.7971], ["As", "3a", 0, 0, 0.0503], ["As", "3a", 0, 0, 0.2436], ["As", "3a", 0, 0, 0.4479], ["As", "3a", 0, 0, 0.8457], ["Se", "3a", 0, 0, 0.6402]], "relaxed_in": "r²SCAN+rVV10", "starting_structure": "a calculated one, made by putting other elements into a structure from the Materials Project or the Crystallography Open Database and relaxing it with the learned potential PET-OMat"}, "values": {"host_band_gap_eV": 0.98, "stable_charges": [0, -1], "transition_levels": [{"charges": "0/-1", "above_valence_band_eV": 0.02, "below_conduction_band_eV": 0.96, "kind": "shallow acceptor"}]}, "ground_state": {"method": "r²SCAN+rVV10", "program": "our DFT code", "energy_above_hull_meV_per_atom": 17, "magnetic_order": "none"}, "notes_on_the_results": {"notes": ["VASP then ran HSE06 on two of the defect's structures and on the perfect cell, with the atoms held. Those are the states that were stable in r²SCAN or might become so, and the hybrid hasn't tested any other charge. The valence-band top is the perfect cell's highest level, moved by r²SCAN's step from its k-point to the true top, and the gap of 1.0 eV is HSE06's by our DFT code. These values leave out spin–orbit coupling, which narrows the ground state's gap by 0.11 eV.", "As the Fermi level rises through the gap, the defect's charge goes from 0 to −1. (0/−1) is shallow: no deeper state of its hole was found, and a hydrogen-like model with a calculated band mass of 0.42 free-electron masses binds it by roughly 0.024 eV. No positive state was found to be stable in the gap.", "Counting from the valence-band top, the study from r²SCAN+rVV10's energies, in the same gap, has (0/−1) shallow, about 0.024 eV from the valence-band top by a hydrogen-like model.", "At a charge of −1, it has 3 Se at 2.44 Å and 1 As at 2.52 Å, where Hg had 1 As at 2.53 Å and 3 Se at 2.68 Å.", "In HSE06 some of the charge is in a band at a charge of 0, so that state is left out.", "These further numbers aren't settled. A state at a charge of 0 isn't counted, since some of the charge is in a band. If it is counted, then by HSE06's own states, at 0 and −1, (0/−1) lies 0.00 eV above the valence-band top. The energy of so spread a hole depends on the cell. At its one k-point, the perfect crystal's highest filled level lies 0.18 eV below the valence-band top, and the hole gains up to 0.08 eV by exchange with itself."], "on_the_method": {"known_error": "Only two deep acceptors' levels were checked, which were 0.06 and 0.13 eV deeper than measured."}}, "run_times": {"this_property": ["Our DFT code, r²SCAN single point, 2 runs (10 atoms): 11 s (49 k-points) and 15 s (196 k-points) on 4 vCPUs (AMD EPYC).", "Our DFT code, r²SCAN single point with band energies (10 atoms, 121 k-points, bands at 88 k-points): 20 s on 16 vCPUs (AMD EPYC).", "Our DFT code, r²SCAN single point with band energies (10 atoms, 121 k-points, bands at 3 k-points): 15 s on 4 vCPUs (AMD EPYC).", "Our DFT code, HSE06 single point (10 atoms, 100 k-points): 1.9 min on 16 vCPUs (AMD EPYC).", "Our DFT code, r²SCAN single point with band energies (10 atoms, 100 k-points, bands at 4 k-points): 12 s on 4 vCPUs (AMD EPYC).", "Our DFT code, r²SCAN DFPT Γ-point phonons, permittivity and Born charges with their ground state (10 atoms, 196 k-points, further k-points of its own for the field's response): 3.1 min on 16 vCPUs (AMD EPYC).", "pydefect, finite-size charge corrections, 9 runs: 2 to 3 s each on 4 vCPUs (AMD EPYC), summing to 22 s.", "Its runs, timed or not, include those on the perfect crystal, and the semilocal search for the defect's structures."]}}